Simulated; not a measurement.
{"formula": "AgCo2GaF8", "space_group": "C2/m", "property": "refractive index and optical absorption", "method": {"name": "r²SCAN+U by independent particles, moved to HSE06's gap, without excitons, local fields, phonons or spin–orbit coupling", "program": "dft", "known_error": "We have no test on magnets, and in our tests on 54 other crystals with direct gaps over 1.2 eV, it missed the refractive index measured below the gap by 3% on average."}, "notes": ["In a magnet one shift for all transitions is crude, and those within an ion's own shell, which colour many such crystals, are missing.", "The onsets share the error of HSE06's gap. In our tests on 44 magnetic insulators of 3d metals, HSE06 missed the measured gap, mostly an edge of absorption, by 0.7 eV on average, and was usually too wide.", "The remaining notes are on the crystal's structure and ground state.", "In our tests on five chlorides and bromides, the gap in r²SCAN with a U was up to 1.5 eV too narrow. We have tested no fluoride, whose gap may be several eV too narrow.", "r²SCAN+U can choose the wrong magnetic order, or give one to a crystal that really has none.", "With a U, an order of the d orbitals can distort a crystal far more than it really does."], "structure": {"cell": {"a": 6.673, "b": 6.845, "c": 6.606, "beta": 90.35}, "sites": [["Ag", "2a", 0, 0, 0], ["Co", "4i", 0.4992, 0, 0.2511], ["Ga", "2c", 0, 0, 0.5], ["F", "4g", 0, 0.3266, 0], ["F", "4h", 0, 0.2864, 0.5], ["F", "4i", 0.2021, 0, 0.6989], ["F", "4i", 0.2027, 0, 0.3039]], "relaxed_in": "r²SCAN+U (U = 2.3 eV on Co)", "starting_structure": "a calculated one from the Alexandria database"}, "values": {"refractive_index_at_long_wavelengths": 1.55, "electronic_permittivity": 2.4, "refractive_index_at_589_nm": 1.56, "refractive_index_at_589_nm_by_polarisation": {"along b": 1.55, "along a": 1.56, "along c": 1.57}, "birefringence_at_long_wavelengths": 0.024, "birefringence_at_589_nm": 0.025, "abbe_number": 52, "onset_of_direct_absorption_at_1_per_μm_eV": 3.94, "onset_above_band_gap_eV": 0.42, "onset_of_direct_absorption_at_10_per_μm_eV": 7.56, "direct_absorption_at_589_nm_per_μm": 0, "efficiency_of_an_ideal_solar_cell_0.5_μm_thick_by_direct_absorption_percent": 0.1}, "ground_state": {"method": "r²SCAN+U", "program": "dft", "energy_above_hull_meV_per_atom": 75, "magnetic_order": "antiferromagnetic"}, "notes_on_the_results": {"notes": ["Every transition is moved up by 1.50 eV, which makes the least direct gap 3.77 eV, as in HSE06. The band gap in HSE06 is 3.52 eV, and without phonons nothing is absorbed between the two.", "The transition across r²SCAN+U's least direct gap, at Γ, is forbidden or nearly so: its Kane energy 2|p|²/m is under 0.01 eV. No transition at that point up to 3.0 eV higher has a mean Kane energy of 1 eV.", "The polarisations' onsets lie close together: their spread, from where one reaches 1 per μm to where all do, is 0.05 eV.", "Up to 11 eV, the mean ε₂, smoothed by 0.1 eV, has peaks of 0.28 at 5.3 eV and 1.8 at 10.1 eV.", "The remaining notes are on the crystal's structure and ground state.", "The crystal's structure is within 0.1 Å of space group Cmmm.", "The crystal's relaxation began in space group Cmmm with 12 atoms in the primitive cell, and didn't keep that symmetry."]}, "run_times": {"this_property": ["HSE06 single point with band energies (12 atoms, 48 k-points, bands at 6 k-points, spin-polarised): 90 s on 16 vCPUs (AMD EPYC).", "r²SCAN+U single point with independent-particle optics (12 atoms, 256 k-points, 106 bands, k·p interpolation between the k-points, spin-polarised): 70 s on 16 vCPUs (AMD EPYC).", "r²SCAN+U single point with independent-particle optics (12 atoms, 256 k-points, 1 k-point for the optics, 28 empty bands, spin-polarised): 53 s on 16 vCPUs (AMD EPYC).", "Together these used 57 vCPU-minutes."]}}